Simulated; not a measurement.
{"formula": "Sc4Pt2Cu", "space_group": "R-3m", "property": "plasma frequency and Fermi velocity", "method": {"name": "r²SCAN", "program": "The DFT code and BoltzTraP2 26.3.1", "known_error": "In our tests on 28 metals, its plasma frequencies missed the measured ones by 13% in the median and were mostly too high, most of all in the magnets Fe and FeSn, at 1.7 and 2.6 times the measured."}, "notes": ["BoltzTraP2 interpolated the bands from 168 irreducible k-points. The sums over the Fermi surface are at 300 K, without spin–orbit coupling. The plasma frequency is Drude's, unscreened. All electrons are taken to have one mean free path λ, which isn't calculated. Correlations that make electrons heavier are left out."], "values": {"plasma_frequency_eV": 3.29, "rms_fermi_velocity_1e5_m_per_s": 3.39, "resistivity_times_mean_free_path_1e-16_ohm_m2": 16.5, "lowest_plasma_frequency_eV": 3.17, "highest_plasma_frequency_eV": 3.35, "resistivity_times_mean_free_path_along_best_axis_1e-16_ohm_m2": 16.4, "resistivity_times_mean_free_path_along_worst_axis_1e-16_ohm_m2": 16.7}, "structure": {"cell": {"a": 4.589, "c": 22.218}, "sites": [["Sc", "6c", 0, 0, 0.1269], ["Sc", "6c", 0, 0, 0.3776], ["Pt", "6c", 0, 0, 0.2518], ["Cu", "3a", 0, 0, 0]], "relaxed_in": "r²SCAN", "starting_structure": "a calculated one from the Alexandria database"}, "ground_state": {"method": "r²SCAN", "program": "dft", "energy_above_hull_meV_per_atom": 35, "magnetic_order": "none"}, "notes_on_the_results": {"notes": ["The plasma frequency is 3.35 eV in the ab plane and 3.17 along c, with a root mean square of 3.29. On their own k-mesh, these sums have 0.70 states per eV and atom at the Fermi level.", "The resistivity times λ is 16.4 × 10⁻¹⁶ Ω m² in the ab plane and 16.7 along c, with a harmonic mean of 16.5."]}, "run_times": {"this_property": ["r²SCAN single point with band energies, 2 runs (7 atoms, 392 k-points): 13 s (bands at 58 k-points) and 20 s (bands at 168 k-points) on 4 vCPUs (AMD EPYC).", "r²SCAN single point with band energies (7 atoms, 392 k-points, bands at 320 k-points): 14 s on 16 vCPUs (AMD EPYC).", "BoltzTraP2, band interpolation and Boltzmann transport, 2 runs (7 atoms, 5 bands): 4 s (58 irreducible k-points) and 4 s (168 irreducible k-points) on 4 vCPUs (AMD EPYC).", "Together these used 6.5 vCPU-minutes."]}}